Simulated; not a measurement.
{"formula": "NaAgNpCl6", "space_group": "P-31c", "property": "Mössbauer parameters", "of": {"nucleus": "237Np"}, "method": {"name": "r²SCAN", "program": "dft", "known_error": "In our tests its isomer shifts missed 6 measured ones by 6 mm/s on average, of a range of 92."}, "notes": ["The parameters are for atoms at rest. They are calculated with harder PAW data than usual. Velocities are for the γ ray of 59.54 keV. They are calculated without the U, on the structure and in the magnetic order that r²SCAN+U gave. The coupling is eQVzz, for the ground level's tabulated quadrupole moment Q of +3886 mb (Stone, IAEA, INDC(NDS)-0833, 2021).", "The isomer shift is against NpAl₂, from the density at the nucleus by a straight line that is fitted to the measured shifts of 6 sites. So few sites, of which only one is in a metal, make the known error itself unsure. The one of Np(VI) was missed by 16 mm/s when it was left out of the fit. We haven't compared this nucleus's calculated couplings with measured ones.", "Spin–orbit coupling is left out, which can move the gradients at and beside Np. In our tests it moved some heavy elements' by next to nothing, and Bi's in Bi₂Se₃ by over half.", "The gradients are those of the magnetic state, whose order, uneven filling of the orbitals or slight distortion can give a site a gradient or an asymmetry that the structure's symmetry forbids.", "The remaining notes are on the crystal's structure and ground state.", "The ground state's moments on neptunium are the spins alone, without the orbital moments that spin–orbit coupling brings. The real moments on neptunium, and their order, may be quite different, or they may vanish.", "With spin–orbit coupling a gap in r²SCAN+U is usually too narrow, so it needn't be nearer the real one than the gap without.", "r²SCAN+U can choose the wrong magnetic order, or give one to a crystal that really has none."], "caution": "The crystal's structure or ground state is in some doubt; see the notes after the results.", "values": {"sites": {"Np": {"isomer_shift_mm_per_s": -4, "quadrupole_coupling_mm_per_s": null}}}, "structure": {"cell": {"a": 6.837, "c": 11.953}, "sites": [["Na", "2c", "1/3", "2/3", 0.25], ["Ag", "2b", 0, 0, 0], ["Np", "2d", "2/3", "1/3", 0.25], ["Cl", "12i", 0.0183, 0.3494, 0.6257]], "relaxed_in": "r²SCAN+U (U = 1 eV on Np)", "starting_structure": "a calculated one from the Alexandria database"}, "ground_state": {"method": "r²SCAN+U", "program": "dft", "energy_above_hull_meV_per_atom": 5, "magnetic_order": "ferromagnetic", "kind_of_order_is_decided_in_this_method": false}, "notes_on_the_results": {"notes": ["At Np the calculation gives a quadrupole coupling eQVzz of +5.53 mm/s, from Vzz = +2.83 along c and η = 0, with Vzz in 10²¹ V/m².", "No quadrupole coupling is given as a value, since the f shell may be partly filled, and this calculation can't be relied on for which of its orbitals are filled.", "No hyperfine field is given, since at Np it usually comes mostly from the 5f electrons' orbital moment, which needs spin–orbit coupling.", "The remaining notes are on the crystal's structure and ground state.", "The magnetic order is undecided, since the lowest states are too close to rank with confidence.", "The electrons with a U may settle in several states, and this is the lowest that a search found in this cell."]}, "run_times": {"this_property": ["r²SCAN single point (18 atoms, 32 k-points, spin-polarised): 79 s on 4 vCPUs (Intel Xeon).", "r²SCAN single point (18 atoms, 96 k-points, spin-polarised): 42 s on 16 vCPUs (Intel Xeon).", "r²SCAN single point with electric field gradients (18 atoms, 96 k-points, spin-polarised, 800 eV cutoff): 2.4 min on 16 vCPUs (Intel Xeon).", "Together these used 55 vCPU-minutes."]}}